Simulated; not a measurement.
{"series": "Single impacts of Ar at 50 eV on amorphous SiO₂, at 55° from the normal, aimed at point 1 of an evenly scattered sequence", "what_changes": "the surface's ending or coverage, and with it the atoms at the aim", "about": "These values are gathered from the members' own records, and the series may have further members that aren't given here. A pair of members is compared in the methods that have both. The methods disagree on it if two put it in opposite orders, each by more than any stated margin, and it's otherwise too close to tell if one is within that margin. Signs are counted likewise. A percentage is null where the mean size is within the margin. Agreement between methods doesn't show that they're right.", "quantities": [{"quantity": "the projectile's greatest depth beneath the top layer of Si atoms, in Å", "methods_and_checks": ["Each value is from one trajectory of a neutral atom into a slab at rest, by Born–Oppenheimer dynamics in VASP in the functional that is named. It hasn't been checked against measurements. That layer's height is the one above which the slab at rest has about one such atom per 30 Å²."], "members": [{"member": "a rearranged form of amorphous SiO₂ with F", "note": "Its highest Si, which is bonded to 3 O and 1 F, lies 1.1 Å above that layer, and its highest atom of any kind 2.3 Å. Its own record lists a doubt.", "r²SCAN": 1.09}, {"member": "amorphous SiO₂ with 1.4 free OH per nm²", "note": "Its highest Si, which is bonded to 4 O, lies 0.7 Å above that layer, and its highest atom of any kind 1.8 Å. Its own record lists a doubt.", "r²SCAN": 1.76}]}, {"quantity": "the greatest kinetic energy of any of the slab's atoms, in eV", "methods_and_checks": ["Each value is from one trajectory of a neutral atom into a slab at rest, by Born–Oppenheimer dynamics in VASP in the functional that is named. It hasn't been checked against measurements."], "members": [{"member": "a rearranged form of amorphous SiO₂ with F", "note": "Its own record lists a doubt.", "r²SCAN": 17.9}, {"member": "amorphous SiO₂ with 1.4 free OH per nm²", "note": "Its own record lists a doubt.", "r²SCAN": 19.61}]}, {"quantity": "the potential energy at the step with the greatest force on the projectile, in eV", "methods_and_checks": ["Single points in VASP on structures from one r²SCAN trajectory for each member, counted from the slab at rest and the projectile far away. All the methods share those structures, and what an impact leaves is partly chance, so their agreement doesn't make a jump between members a trend. No such energy has been checked against a measurement."], "members": [{"member": "a rearranged form of amorphous SiO₂ with F", "note": "Its own record lists a doubt.", "r²SCAN": 18.02, "r²SCAN+rVV10": 17.83, "PBEsol": 16.95, "RPBE": 18.16}, {"member": "amorphous SiO₂ with 1.4 free OH per nm²", "note": "Its own record lists a doubt.", "r²SCAN": 20.68, "r²SCAN+rVV10": 20.45, "PBEsol": 19.55, "RPBE": 21.31}], "agreement": {"margin": 0.2, "all methods": {"on_each_member's_sign": {"agree": 2, "disagree": 0}, "on_each_pair's_order": {"agree": 1, "disagree": 0}}, "r²SCAN+rVV10 against r²SCAN": {"on_each_member's_sign": {"agree": 2, "disagree": 0}, "on_each_pair's_order": {"agree": 1, "disagree": 0}, "mean_difference": -0.21, "mean_absolute_difference_as_percent_of_the_mean_size": 1.1, "mean_absolute_difference_in_changes_between_members_as_percent_of_their_mean_size": 1.5}, "PBEsol against r²SCAN": {"on_each_member's_sign": {"agree": 2, "disagree": 0}, "on_each_pair's_order": {"agree": 1, "disagree": 0}, "mean_difference": -1.1, "mean_absolute_difference_as_percent_of_the_mean_size": 5.7, "mean_absolute_difference_in_changes_between_members_as_percent_of_their_mean_size": 2.3}, "RPBE against r²SCAN": {"on_each_member's_sign": {"agree": 2, "disagree": 0}, "on_each_pair's_order": {"agree": 1, "disagree": 0}, "mean_difference": 0.385, "mean_absolute_difference_as_percent_of_the_mean_size": 2.0, "mean_absolute_difference_in_changes_between_members_as_percent_of_their_mean_size": 18.4}}}]}